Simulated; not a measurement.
{"formula": "YZn3N3", "space_group": "P6_3/mmc", "property": "lattice thermal conductivity", "of": {"temperature_K": 600}, "method": {"name": "the phonons' Boltzmann equation with three-phonon, four-phonon and isotope scattering, and wave-like tunnelling between branches, on forces from r²SCAN", "program": "The DFT code, phono3py 4.13 and FourPhonon 1.3, with our own scripts for the force constants", "known_error": "In our test of r²SCAN near 300 K on 7 crystals with such strongly damped phonons, it was typically a factor of 1.4 from the measured value, and mostly too low."}, "notes": ["The crystal is taken as perfectly ordered, and any mixing of its elements on one kind of site, as in a solid solution, would usually lower the conductivity, and greatly if their masses differ widely.", "The conductivity is a mean over directions, for the perfect lattice as it is at 0 K, whether or not that survives to this temperature.", "The force constants were fitted to the forces in 56 randomly displaced supercells, with Born charges found by perturbation theory with r²SCAN.", "The strongest bonds set the cubic forces' share, which says little of a loosely held atom.", "The carriers' medians are weighted by the heat that each mode carries, and that of the free path needn't be the product of the other two. These medians follow whichever modes still carry the heat, so more scattering can raise them.", "Branches are counted from the lowest at each wavevector.", "The phonons' mesh has 507 wavevectors, and a listed mode's share of the heat is that of all its equivalent wavevectors together. The modes nearest Γ also stand for the longer waves that the mesh misses, so their shares, and those of the lowest frequencies, depend on the mesh. The four-phonon rates are sampled at random, so the lifetime and share of a mode that is scattered mostly that way can be far off.", "Tunnelling between branches is in the conductivity, and is left out of the shares of the heat and of the medians. Tunnelling isn't calculated again for any figure in grains, with one isotope or without four-phonon scattering.", "The grains' walls are taken to scatter every phonon.", "Wavevectors q are in the reciprocal axes of the conventional cell."], "caution": "Some of these results are doubtful; see the notes after them.", "structure": {"cell": {"a": 3.4, "c": 17.219}, "sites": [["Y", "2a", 0, 0, 0], ["Zn", "2c", "1/3", "2/3", 0.25], ["Zn", "4f", "1/3", "2/3", 0.6329], ["N", "2d", "1/3", "2/3", 0.75], ["N", "4f", "1/3", "2/3", 0.0802]], "relaxed_in": "r²SCAN", "starting_structure": "a guess, made by putting other elements into a structure that a learned potential had relaxed, and scaling its cell"}, "values": {"conductivity_W_per_m_K": 3.2, "conductivity_by_axis_W_per_m_K": {"a": 3.5, "b": 3.5, "c": 2.7}, "isotopically_pure_conductivity_W_per_m_K": 3.3, "conductivity_in_100_nm_grains_W_per_m_K": 2.8, "lattice_thermal_diffusivity_mm2_per_s": 1.0, "isochoric_heat_capacity_MJ_per_m3_K": 3.18, "heat_carriers": {"median_free_path_nm": 5.3, "median_speed_km_per_s": 3.0, "median_lifetime_ps": 2.0, "percent_of_heat_capacity_that_carries_half_the_heat": 2.2}, "frequency_below_which_heat_is_carried_cm-1": {"50%": 110, "90%": 244}, "percent_of_heat_by_frequency_cm-1": {"0 to 50": 19, "50 to 100": 26, "100 to 150": 24, "150 to 200": 14, "200 to 250": 7, "250 to 300": 4, "300 to 350": 0, "350 to 400": 1, "over 400": 5}, "percent_of_heat_by_branch": {"1": 10, "2": 10, "3": 7, "4": 3, "5": 11, "6": 3, "7 to 42": 55}, "modes_that_carry_the_most_heat": [{"branch": 5, "at": "q = (1/13, 0, 1/3)", "equivalent_wavevectors": 12, "frequency_cm-1": 68, "speed_km_per_s": 5.8, "lifetime_ps": 4.7, "percent_of_heat": 5.3}, {"branch": 1, "at": "q = (1/13, 0, 0)", "equivalent_wavevectors": 6, "frequency_cm-1": 30, "speed_km_per_s": 3.4, "lifetime_ps": 17, "percent_of_heat": 4.0}, {"branch": 3, "at": "q = (1/13, 0, 0)", "equivalent_wavevectors": 6, "frequency_cm-1": 58, "speed_km_per_s": 6.2, "lifetime_ps": 5.1, "percent_of_heat": 4.0}, {"branch": 2, "at": "q = (1/13, 0, 1/3)", "equivalent_wavevectors": 12, "frequency_cm-1": 42, "speed_km_per_s": 3.6, "lifetime_ps": 8.5, "percent_of_heat": 3.6}, {"branch": 5, "at": "q = (0, 0, 1/3)", "equivalent_wavevectors": 2, "frequency_cm-1": 43, "speed_km_per_s": 6.6, "lifetime_ps": 14, "percent_of_heat": 3.4}, {"branch": 1, "at": "q = (1/13, 0, 1/3)", "equivalent_wavevectors": 12, "frequency_cm-1": 38, "speed_km_per_s": 3.3, "lifetime_ps": 5.8, "percent_of_heat": 2.1}, {"branch": 2, "at": "q = (1/13, 0, 0)", "equivalent_wavevectors": 6, "frequency_cm-1": 32, "speed_km_per_s": 3.4, "lifetime_ps": 8.0, "percent_of_heat": 1.9}, {"branch": 1, "at": "q = (0, 0, 1/3)", "equivalent_wavevectors": 2, "frequency_cm-1": 22, "speed_km_per_s": 3.3, "lifetime_ps": 29, "percent_of_heat": 1.8}], "heat_capacity_weighted_anharmonic_linewidth_percent_of_frequency": 6.0, "cubic_forces_at_classical_thermal_displacements_percent_of_harmonic": 24, "four_phonon_percent_of_heat_carrying_phonons_scattering": 16, "tunnelling_percent_of_conductivity": 14}, "ground_state": {"method": "r²SCAN", "program": "dft", "energy_above_hull_meV_per_atom": 0, "magnetic_order": "none"}, "notes_on_the_results": {"notes": ["The conductivity would be 19% higher without four-phonon scattering, and 1% lower in the relaxation-time approximation.", "Our own correction for the longest sound waves, which phono3py's mesh samples poorly, gives 9% of the conductivity.", "At 600 K its phonons are strongly damped. Heat then also shifts their frequencies, which is left out, and can change the value by a third or more.", "A separate calculation of its harmonic spectrum, by frozen waves, found no imaginary mode at its own wavevectors.", "The remaining notes are on the crystal's structure and ground state.", "At its size, the gap in r²SCAN is typically 20 to 40% too narrow, by our tests, and can be under half the real one."]}, "run_times": {"this_property": ["Drawing of randomly displaced supercells: 1 s on 4 vCPUs (Intel Xeon).", "r²SCAN single point, 50 runs: from 8 s (56 atoms, 9 k-points) to 35 s (70 atoms, 24 k-points) on 16 vCPUs (AMD EPYC), summing to 11 min.", "r²SCAN single point, 10 runs (42 atoms): from 16 s to 21 s (both of those: 9 k-points) on 4 vCPUs (AMD EPYC), summing to 2.9 min.", "r²SCAN DFPT permittivity and Born charges with their ground state (14 atoms, 162 k-points, 507-point k-mesh for the density and further k-points of its own for the field's response): 61 s on 16 vCPUs (AMD EPYC).", "phono3py and FourPhonon, phonon Boltzmann transport with three-phonon scattering and randomly sampled four-phonon processes, after a fit of force constants to given forces (14 atoms, 507 three-phonon q-points): 1.8 min on 16 vCPUs (Intel Xeon).", "Together these used 3.8 vCPU-hours."]}}